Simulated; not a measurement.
{"formula": "Bi3SbTe6", "space_group": "R-3m", "property": "a dopant's or impurity's charge states, levels and formation energy", "of": {"defect": "interstitial P"}, "series": ["Guests between the atoms in Bi3SbTe6 (R-3m)", "P between the atoms in different crystals"], "results": {"r²SCAN+rVV10": {"method": {"name": "r²SCAN+rVV10 supercell at one k-point, searched from several starting structures in PBEsol, corrected for its size, and set against HSE06's band edges, with the energies of the states that are stable or nearly so from a larger supercell of 120 atoms at four k-points", "program": "VASP 6.6.1 for the supercells and the alignment of the band edges, and our DFT code for the host's permittivities, gap in HSE06 and competing phases, with our own scripts for the search, the relaxations and the size correction", "known_error": "As it's run here, against 10 measured levels of interstitials (all in Si or Ge), this method was 0.08 eV off on average, or 7% of the gap (18% at worst), where guessing mid-gap is 27% off. Any that it didn't find in the gap (2) count as at its edge. That passed our mark. For impurities of all sorts it missed our pass mark in Ge, since it lacked over a fifth of the levels and it often mistook the change from one guest to another: 29 levels were 24% of the gap off on average, and mostly too high. The tests of the method as it's run here weren't blind: the calculation, and our rules for which values count, were refined after results on those cases had been seen, though nothing was fitted to them. Formation energies were checked only for 8 interstitial 3d metals in Si, and were 0.43 eV (16%) from measured ones on average, and mostly too low.", "formation_energies": "They are VASP's, all lowered by 0.04 eV, which is our DFT code's difference from it on single points at a charge of +1, each with its own elements. That is because VASP's PAW files here are lighter."}, "values": {"host_band_gap_in_HSE06_eV": 0.7, "stable_charges": [3, 1, -1], "transition_levels": [{"charges": "+3/+1", "above_valence_band_eV": 0.34}, {"charges": "+1/-1", "above_valence_band_eV": 0.36, "below_conduction_band_eV": 0.34}], "formation_energy_with_fermi_level_at_valence_band_top_eV": {"+4": 1.4, "+3": 1.04, "+2": 1.56, "+1": 1.73, "-1": 2.45}, "formation_energy_with_fermi_level_in_mid_gap_eV": 2.08, "growth_for_these_energies": {"favours_the_defect": "most", "chemical_potentials_from_elements_at_0_K_eV": {"P": 0.0}, "in_equilibrium_with": ["elemental P"]}}, "bader_charges": {"method": "Bader's partition of r²SCAN+rVV10's density in our DFT code, on VASP's structures and spins, in units of e. They are usually much smaller than formal charges.", "by_the_cell's_charge": {"+3": {"guest": -0.04, "nearest_neighbours": [{"element": "Te", "count": 3, "mean_charge": -0.22, "in_the_perfect_crystal": -0.4}]}, "+1": {"guest": -0.62, "nearest_neighbours": [{"element": "Bi", "count": 3, "mean_charge": 0.81, "in_the_perfect_crystal": 0.75}, {"element": "Te", "count": 1, "mean_charge": 0.09, "in_the_perfect_crystal": -0.43}]}, "−1": {"guest": -0.52, "nearest_neighbours": [{"element": "Bi", "count": 2, "mean_charge": 0.74, "in_the_perfect_crystal": 0.75}, {"element": "Te", "count": 1, "mean_charge": -0.15, "in_the_perfect_crystal": -0.39}]}}}, "second_code": {"method": "Our DFT code repeated the stable states in r²SCAN+rVV10 as single points on VASP's structures and spins, with its own PAW files and its own energies of the elements. It then searched each for a lower electronic state, with the spin free and the atoms held. The structures, the band edges, any change in a larger supercell and any hydrogen-like estimate are taken from the first calculation, so those aren't checked.", "levels_above_valence_band": {"(+3/+1)": {"VASP_eV": 0.34, "difference_as_percent_of_the_gap": 1.1}, "(+1/−1)": {"VASP_eV": 0.36, "dft_eV": 0.36, "difference_as_percent_of_the_gap": -0.1}}, "formation_energy_from_the_elements_in_mid_gap": {"VASP_eV": 2.12, "dft_eV": 2.08, "difference_as_percent": -1.9}, "search_by_charge": {"+3": "It found no state more than 0.05 eV lower.", "+1": "It found no state more than 0.05 eV lower.", "−1": "It found no state more than 0.05 eV lower."}}, "g0w0": {"method": "Our DFT code ran G₀W₀ from r²SCAN, without spin–orbit coupling, on the host's own cell, with a k-mesh of 2×2×2, and on the defect's closed shells, with the supercell's 60 sites and one k-point. A closed shell's quasiparticle gives the level with the atoms held, and our own code corrects that for the cell's size, taking its charge as a point. VASP's energy of the relaxation that follows is added where an electron leaves, and subtracted where one arrives. A level that takes several electrons at once is the mean of its steps. These levels weren't converged in the cell's size or checked against measurements, and a d or f level can depend strongly on the functional from which G₀W₀ starts.", "host's_gap_eV": 0.68, "levels": {"(+3/+1)": {"r²SCAN+rVV10's_level_as_percent_of_HSE06's_gap": 49, "G₀W₀'s_level_above_its_valence_band_eV": 0.33, "as_percent_of_its_gap": 49, "steps": [{"from_charge": 3, "to_charge": 2, "G₀W₀'s_level_with_the_atoms_held_eV": 0.73, "r²SCAN+rVV10's_relaxation_energy_eV": 0.17, "change_in_a_larger_supercell_eV": -0.01}, {"from_charge": 1, "to_charge": 2, "G₀W₀'s_level_with_the_atoms_held_eV": -0.08, "r²SCAN+rVV10's_relaxation_energy_eV": 0.16, "change_in_a_larger_supercell_eV": 0.04}]}}}}, "HSE06": {"method": {"name": "HSE06 supercell at one k-point, with the atoms relaxed from where r²SCAN+rVV10 left them after a search in PBEsol, and corrected for its size, with r²SCAN+rVV10's changes of energy in a larger supercell of 120 atoms at four k-points", "program": "Our DFT code, after the semilocal runs in VASP 6.6.1, with our own scripts for the search, the relaxations and the size correction", "known_error": "As it's run here, against 9 measured levels of interstitials (all in Si or Ge), this method was 0.13 eV off on average, or 12% of the gap (28% at worst), where guessing mid-gap is 26% off. Any that it didn't find in the gap (2) count as at its edge. That missed our pass mark, since it lacked over a fifth of the levels. It gave no value for 1 more. For impurities of all sorts it missed our pass mark in Ge, since it lacked over a fifth of the levels and it often mistook the change from one guest to another: 30 levels were 24% of the gap off on average, and mostly too high. The tests of the method as it's run here weren't blind: the calculation, and our rules for which values count, were refined after results on those cases had been seen, though nothing was fitted to them."}, "values": {"host_band_gap_eV": 0.72, "stable_charges": [3, -1], "transition_levels": [{"charges": "+3/-1", "above_valence_band_eV": 0.39, "below_conduction_band_eV": 0.33}]}}, "DD-RSH-CAM": {"method": {"name": "DD-RSH-CAM supercell at one k-point, with the atoms relaxed from where r²SCAN+rVV10 left them after a search in PBEsol, and corrected for its size, with r²SCAN+rVV10's changes of energy in a larger supercell of 120 atoms at four k-points", "program": "Our DFT code, after the semilocal runs in VASP 6.6.1, with our own scripts for the search, the relaxations and the size correction", "known_error": "As it's run here, against 9 measured levels of interstitials (all in Si or Ge), this method was 0.23 eV off on average, or 20% of the gap (54% at worst), and mostly too high, where guessing mid-gap is 26% off. Any that it didn't find in the gap (2) count as at its edge. That missed our pass mark, since it lacked over a fifth of the levels. It gave no value for 1 more. For impurities of all sorts it missed our pass mark in Ge, since it lacked over a fifth of the levels and it often mistook the change from one guest to another: 30 levels were 23% of the gap off on average, and mostly too high. The tests of the method as it's run here weren't blind: the calculation, and our rules for which values count, were refined after results on those cases had been seen, though nothing was fitted to them."}, "values": {"host_band_gap_eV": 0.56, "stable_charges": [3, -1], "further_charges_may_be_stable": true, "transition_levels": [{"charges": "+3/-1", "above_valence_band_eV": 0.26, "below_conduction_band_eV": 0.3}]}}}, "formation_energy_from_the_elements_in_mid_gap": {"about": "The guest comes from its element at 0 K, and any atom that it replaces returns to its own, so no compound limits their chemical potentials. The Fermi level is in the middle of HSE06's gap, and each method has its own lowest charge there. The elements have r²SCAN's structures and magnetic orders in each method, but for weak moments and moves worth under 0.05 eV, and any change that r²SCAN found in a larger supercell is added in each. Unless it's noted otherwise, the r²SCAN and rev-vdW-DF2 values are VASP's, shifted by our DFT code's difference from it on single points in r²SCAN. The HSE06 value comes from the same code and supercells as its levels, with no dispersion forces. The rev-vdW-DF2 value comes from single points in VASP on r²SCAN's structures and spins, at each charge within 0.5 eV of the lowest in r²SCAN. HSE06's and rev-vdW-DF2's formation energies haven't been checked against measurements. The charge in mid-gap is +1 in r²SCAN+rVV10, +3 in HSE06, +1 in rev-vdW-DF2.", "r²SCAN+rVV10": {"program": "VASP, shifted towards our DFT code", "charge": 1, "energy_eV": 2.08}, "HSE06": {"program": "our DFT code", "charge": 3, "energy_eV": 1.98, "by_charge_with_fermi_level_at_valence_band_top_eV": {"+3": 0.9, "−1": 2.45}}, "rev-vdW-DF2": {"program": "VASP, shifted towards our DFT code", "charge": 1, "energy_eV": 1.94}, "agreement": {"on_the_sign": "they agree", "spread_as_percent_of_the_mean_size": 7}}, "explaining_quantities": {"about": "These are for the first supercell, and the charges that came out stable, except those whose energy is only an estimate. Each functional relaxes from the last one's structure, and stops once it's predicted to gain under 8 meV more (16 in r²SCAN, after its first step), so distances may be a few hundredths of an Å off its own minimum, or still the last one's. One k-point can split bonds that should be equal, by as much as 6% for a soft centre in a narrow gap, and so a splitting of that size doesn't show a real distortion. A guest's move off its site may be false too. Orbitals are Kohn–Sham ones at the supercell's one k-point, which misses the band edges, and count from that functional's own valence-band top with no correction for the cell's charge, so they aren't transition levels. The nearest atoms needn't all be bonded.", "host_band_edges_on_r²SCAN+rVV10's_structure_with_the_mean_potentials_aligned": {"r²SCAN+rVV10": {"valence_band_top_eV": 0.0, "conduction_band_bottom_eV": 0.53}, "HSE06": {"valence_band_top_eV": -0.16, "conduction_band_bottom_eV": 0.54}}, "host_static_permittivity_in_r²SCAN_principal_values": [25.4, 127.7, 127.7], "r²SCAN+rVV10": {"moments_and_shares": "within VASP's atomic spheres", "by_charge": {"+3": {"nearest_atoms_Å": {"Te": [2.53, 2.58, 2.66, 3.15]}, "largest_move_of_a_host_atom_Å": 0.37, "the_cell's_moment_μB": 0, "highest_filled_orbital": {"eV": -0.4, "percent_on_the_guest": 0}, "lowest_empty_orbital": {"eV": 0.59, "percent_on_the_guest": 14}}, "+1": {"nearest_atoms_Å": {"Te": [2.42], "Bi": [2.74, 2.78, 2.78]}, "largest_move_of_a_host_atom_Å": 1.49, "the_cell's_moment_μB": 0, "highest_filled_orbital": {"eV": -0.1, "percent_on_the_guest": 5}, "lowest_empty_orbital": {"percent_on_the_guest": 2}}, "-1": {"nearest_atoms_Å": {"Te": [2.43, 3.32], "Bi": [2.69, 2.7]}, "largest_move_of_a_host_atom_Å": 1.05, "the_cell's_moment_μB": 0, "highest_filled_orbital": {"eV": -0.03, "percent_on_the_guest": 6}, "lowest_empty_orbital": {"eV": 0.94, "percent_on_the_guest": 0}}}}, "HSE06": {"moments_and_shares": "Hirshfeld's and Voronoi's, in our DFT code", "by_charge": {"+3": {"nearest_atoms_Å": {"Te": [2.49, 2.51, 2.55, 3.29]}, "largest_move_of_a_host_atom_Å": 0.33, "the_cell's_moment_μB": 0, "highest_filled_orbital": {"eV": -0.36, "percent_on_the_guest": 1}, "lowest_empty_orbital": {"eV": 0.97, "percent_on_the_guest": 10}}, "-1": {"nearest_atoms_Å": {"Te": [2.43, 3.36], "Bi": [2.67, 2.68]}, "largest_move_of_a_host_atom_Å": 1.07, "the_cell's_moment_μB": 0, "highest_filled_orbital": {"eV": -0.03, "percent_on_the_guest": 8}, "lowest_empty_orbital": {"eV": 1.2, "percent_on_the_guest": 1}}}}, "DD-RSH-CAM": {"moments_and_shares": "Hirshfeld's and Voronoi's, in our DFT code", "by_charge": {"+3": {"nearest_atoms_Å": {"Te": [2.51, 2.54, 2.61, 3.19]}, "largest_move_of_a_host_atom_Å": 0.36, "the_cell's_moment_μB": 0, "highest_filled_orbital": {"eV": -0.41, "percent_on_the_guest": 0}, "lowest_empty_orbital": {"eV": 0.73, "percent_on_the_guest": 11}}, "-1": {"nearest_atoms_Å": {"Te": [2.43, 3.32], "Bi": [2.68, 2.69]}, "largest_move_of_a_host_atom_Å": 1.05, "the_cell's_moment_μB": 0, "highest_filled_orbital": {"eV": -0.07, "percent_on_the_guest": 8}, "lowest_empty_orbital": {"eV": 1.05, "percent_on_the_guest": 1}}}}}, "structure": {"host": {"relaxed_in": "r²SCAN+rVV10", "relaxed_by": "our DFT code", "cell": {"a": 8.738, "c": 31.27}, "sites": [["Bi", "18h", 0.1658, 0.8342, 0.7317], ["Sb", "6c", 0, 0, 0.3973], ["Te", "3a", 0, 0, 0], ["Te", "6c", 0, 0, 0.2124], ["Te", "9e", 0.5, 0, 0], ["Te", "18h", 0.162, 0.838, 0.5479]], "starting_structure": "an ordered model of a disordered alloy, made by putting other elements into a structure from the Materials Project or the Crystallography Open Database and relaxing it with the learned potential PET-OMat"}, "defect_in_r²SCAN+rVV10": {"supercell_vectors_Å": [[-4.369, -2.523, -10.423], [8.738, 5.045, -10.423], [0.0, -15.135, 0.0]], "the_16_nearest_atoms_from_the_guest_by_charge_Å": {"+3": [["Te", -1.58, -1.39, 1.41], ["Te", -1.57, 1.15, -1.69], ["Te", 0.53, 2.21, 1.38], ["Te", 0.57, -2.59, -1.7], ["Te", 2.67, -1.37, 1.34], ["Bi", 0.62, -0.19, 3.38], ["Te", 2.8, 1.23, -1.7], ["Bi", 0.69, -0.1, -3.53], ["Te", -3.87, 2.47, 1.32], ["Te", -3.72, -2.7, -1.58], ["Bi", -3.92, -0.02, 3.06], ["Bi", -1.66, 3.68, 3.05], ["Bi", -3.86, -0.24, -3.38], ["Te", 0.65, 4.89, -1.63], ["Te", 0.55, -5.18, 1.34], ["Sb", -1.61, -3.93, -3.31]], "+1": [["Te", 0.5, 0.29, -2.35], ["Bi", 2.19, 1.26, 1.06], ["Bi", -0.05, -2.62, 0.94], ["Bi", -2.29, 1.26, 0.94], ["Te", -2.25, -1.3, 2.87], ["Te", 2.18, -1.33, 2.91], ["Te", -0.05, 2.55, 2.91], ["Te", 2.13, 3.72, -0.86], ["Te", 4.29, -0.02, -0.86], ["Te", -2.11, 3.73, -0.93], ["Te", 2.18, -3.71, -0.93], ["Te", -4.36, -0.09, -0.9], ["Te", -2.25, -3.74, -0.9], ["Te", -2.27, -1.31, -3.86], ["Te", 2.39, -1.42, -3.98], ["Te", -0.03, 2.78, -3.98]], "-1": [["Te", -2.13, -1.03, 0.57], ["Bi", 1.09, -1.83, -1.64], ["Bi", -1.03, 1.9, -1.62], ["Te", 0.98, 0.63, 3.11], ["Te", 3.36, -0.71, 0.04], ["Te", 1.05, 3.34, 0.05], ["Te", 1.07, 0.65, -3.73], ["Bi", 3.21, 1.89, -1.63], ["Te", 0.91, -4.33, 0.21], ["Sb", -3.58, -2.02, -1.7], ["Te", -3.31, 3.03, 0.19], ["Te", -1.28, -3.21, 3.11], ["Te", -3.49, 0.61, 3.18], ["Te", -1.22, -3.15, -3.6], ["Te", -3.36, 0.59, -3.59], ["Bi", 1.0, -1.9, 4.81]]}}}, "notes": {"on all the methods": ["Charges from +5 to −3 were calculated, in a supercell of 60 atoms whose images lie 11.6 Å apart. There, at one mean-value k-point, away from Γ, VASP relaxed 288 defect structures with PBEsol, and then, with r²SCAN+rVV10, the best at each charge that the defect held. A relaxation stops, often at its first step in the second functional, once it is predicted to gain under 4 meV more in the first or 8 meV in the second (16 after its first step), and that gain is counted. One that runs out of steps may have up to 50 meV left. The size correction (after Kumagai and Oba) uses a static permittivity of 25 to 128 by axis. Of the structures in PBEsol, 168 began from random places, at charges of +5, +4, +3, +2, +1, 0 and −1, and eleven of these came to no usable end. An earlier best structure at each such charge was also relaxed further in PBEsol, towards a tolerance of 0.2 meV. Where PBEsol left other forms near the best there, the lowest few were relaxed in r²SCAN+rVV10 too. Last, 14 in PBEsol began from the best structure of a nearby charge. That stage, with its finds carried to nearby charges, lowered the first supercell's own state by 0.06 eV at +4, 0.09 eV at +3 and 0.08 eV at +2. Since the first supercell's size can decide between close structures, three more of them, at charges of +3 and −1, were relaxed in r²SCAN+rVV10 in a larger one too. No clearly lower state came of that.", "Only its likeliest places and some random ones were calculated, so a lower one may have been missed.", "A guest that takes a host atom's site, and leaves that atom between the others, can count as this defect too, but the search often misses such forms. The values aren't compared with those of the two as separate defects, which may cost less.", "Only the nearest neighbours are listed, so longer bonds may be left out.", "Every value leaves out spin–orbit coupling, which in r²SCAN+rVV10 narrows the host's gap by 0.46 eV (84%).", "The host was relaxed with its symmetry kept. On a coarser k-mesh that both codes took, VASP's gap with the supercell's PAW files differs from our DFT code's in HSE06 by −0.063 eV (−9.0%), and in DD-RSH-CAM by −0.051 eV (−9.0%). The conduction-band bottom is set by our DFT code's gap, so depths below it from VASP's cells would change by as much against VASP's own.", "DD-RSH-CAM's share of exact exchange comes from the electronic permittivity in r²SCAN, and wasn't made self-consistent. Fitted to the screening in the random-phase approximation on r²SCAN's bands, its inverse range is 1.16 Å⁻¹.", "Spin–orbit coupling closes the host's gap in r²SCAN, or nearly does, and may invert its bands, so that gap's change may understate how far the edges move.", "The search can still miss a lower structure. In 91 settled defects of a random sample, twelve further random starting structures at each charge that they held lowered the least energy at some Fermi level by over 0.1 eV in 11, in r²SCAN's first supercell. The median of those falls was 0.4 eV (17% of the gap), and the largest 1.9 eV. Counting unstable charges too, 27 of 424 states fell by over 0.1 eV. This record's search had one more round than was tested there, and how often that still misses a structure wasn't measured.", "At a charge of +4, +3 and +2, the search's last stage replaced its earlier state, for a gain of under 0.5 eV. That earlier state could still be the lower in a larger supercell or a hybrid.", "To scale any error here, 0.1 eV is 14% of this crystal's gap in HSE06. The tests and other runs of ours that the methods' notes cite mostly used earlier builds of the programs."], "on r²SCAN+rVV10": ["Aligned by the mean electrostatic potential, HSE06's valence-band top lies 0.16 eV below r²SCAN+rVV10's, and its conduction-band bottom level with r²SCAN+rVV10's, whose gap is 0.53 eV with the supercell's settings. Unless it is said below, a deep level stays put while those edges move, so its depth changes by that edge's shift.", "With r²SCAN+rVV10, VASP also relaxed the states that are stable or nearly so in a larger supercell, of 120 atoms whose images lie 16.9 Å apart, and corrected them likewise. That changed their energies by −0.02 eV at +3, −0.03 eV at +2, +0.01 eV at +1 and +0.06 eV at −1. In that cell they and the perfect crystal were last relaxed with four k-points in place of one, which by itself changed their energies by up to 0.10 eV. The results include those changes, while the structures and the relaxation that follows a capture are the first cell's. Any other charge takes the change of the nearest one that was repeated. Counting from the valence-band top, the first cell alone gave (+3/−1) unsettled at 0.33 eV.", "The level (+3/+1) takes more than one electron at once (negative U), and there the charge +2 lies 0.18 eV higher. The level (+1/−1) takes more than one electron at once (negative U), and there the charge 0 lies 0.34 eV higher by a hydrogen-like estimate.", "At a charge of −1, it has 1 Te at 2.43 Å and 2 Bi at 2.69 Å, and one Te atom has moved 1.1 Å away from it. At a charge of +1, it has 1 Te at 2.42 Å and 3 Bi at 2.74 to 2.78 Å, and one Te atom has moved 1.5 Å away from it. At a charge of +3, it has 3 Te at 2.53 to 2.66 Å.", "At a charge of +5 it or the atoms near it can rearrange, but the best such structure that was found misses being stable by 0.57 eV where it comes nearest: it has 4 Te at 2.46 to 2.55 Å.", "At a charge of +2 the defect can capture a hole from the valence-band top, which frees 0.52 eV. Its luminescence isn't settled, since too much of its relaxation depends on how the final state lies in the supercell. The atoms then move, by 9.0 amu^½ Å in mass-weighted distance. Any error in HSE06's gap passes into these energies. The two charges' structures weren't found in matching places and orientations, and copies that are alike in the crystal can differ in energy in this supercell at its one k-point. So the final state was relaxed again from its copy nearest the initial structure, and ended 0.07 eV lower. This capture is at the level (+3/+2), 0.52 eV above the valence-band top and 0.18 eV below the conduction-band bottom. That isn't among the levels above, since the state at a charge of +2 misses being stable by 0.18 eV where it comes nearest. In that state, with one unpaired electron and 47% of the atoms' spin on one P and one Bi, it has 3 Te at 2.54 to 2.75 Å.", "The spin isn't settled, since in the first supercell, with two unpaired electrons the charge of +1 lies only about 0.07 eV higher than with none.", "At a charge of +4, where it isn't stable, the last carriers may be the band's own, which only so small a cell holds near the defect.", "The chemical potentials rest on energies at 0 K in r²SCAN+rVV10, by our DFT code, of the elements, the host and any competing phases, each relaxed within its symmetry and searched for lower magnetic states in small cells. Those phases were picked from lists of known and predicted crystals by earlier calculations and learned potentials' estimates, so one may have been missed. Unmeasured cells that seem to be only the host with a little of the guest weren't counted."], "on HSE06": ["Our DFT code then relaxed the perfect cell and ten of the defect's structures in HSE06, on the same lattice but without dispersion forces. The perfect cell's atoms moved by up to 0.04 Å, which gained 0.05 eV, and the defect's structures were given the same moves beforehand. The valence-band top and the gap of 0.72 eV are HSE06's by our DFT code for the crystal's own cell, whose atoms were relaxed likewise, but on a k-mesh and with its symmetry kept. That widened the gap by 0.02 eV.", "At each structure's end our DFT code searched for a lower electronic state, with the net spin free. The atoms were held in that search, so it can miss a state that is lower only once they have moved. For the states that count it found none more than 0.03 eV lower.", "With r²SCAN+rVV10, VASP also relaxed the states that are stable or nearly so in a larger supercell, of 120 atoms whose images lie 16.9 Å apart, and corrected them likewise. That changed their energies by −0.02 eV at +3, −0.03 eV at +2, +0.01 eV at +1 and +0.06 eV at −1. In that cell they and the perfect crystal were last relaxed with four k-points in place of one, which by itself changed their energies by up to 0.10 eV. HSE06 wasn't run in that cell, and its energies at those charges are given the same changes. Any other charge takes the change of the nearest one that was repeated.", "As the Fermi level rises through the gap, the defect's charge goes from +3 to −1. (+3/−1) lies 0.39 eV above the valence-band top and 0.33 eV below the conduction-band bottom. It takes more than one electron at once (negative U), and there the charge +2 lies 0.26 eV higher, +1 lies 0.12 eV higher and 0 lies 0.16 eV higher.", "Counting from the valence-band top, the study from r²SCAN+rVV10's energies, in HSE06's gap of 0.70 eV on r²SCAN's structure, has (+3/+1) at 0.34 eV; (+1/−1) at 0.36 eV.", "At a charge of −1, it has 1 Te at 2.43 Å and 2 Bi at 2.67 Å, and one Te atom has moved 1.1 Å away from it. At a charge of +3, it has 3 Te at 2.49 to 2.55 Å.", "At a charge of +1 it can rearrange, but the best such structure that was found misses being stable by 0.12 eV where it comes nearest: it has 1 Te at 2.40 Å and 3 Bi at 2.72 to 2.78 Å, and one Te atom has moved 1.5 Å away from it.", "The defect's own relaxation in HSE06 gained 0.10 eV at +5, 0.07 eV at +4, 0.10 eV at +3, 0.06 eV at +2, 0.03 eV at +1, 0.03 eV at 0, 0.02 eV at −1 and 0.03 eV at −3.", "The following capture's numbers are only for information, and aren't settled, since one of its two states isn't counted as stable. At a charge of 0 the defect can capture an electron from the conduction-band bottom, which frees 0.49 eV. The atoms then rearrange, by 32.7 amu^½ Å in mass-weighted distance, and give 0.35 eV to phonons, so the emission peaks at 0.14 eV. Of that relaxation, 0.04 eV is the correction for the cell's size, mostly for the ions' polarisation beyond it. The motion and its forces are only those within the cell. An atom moves by 1.5 Å or more, even to the nearest copy of the final structure. By the forces that set off that motion, the phonons' mean energy is 7 meV, and so the Huang–Rhys factor is 50. That makes the band 0.12 eV wide at half its height in the cold, and 0.32 eV at 300 K. The two states' parabolas cross 0.01 eV up, which is the classical barrier to capture without light. Any error in HSE06's gap passes into these energies. This capture is at the level (0/−1), 0.23 eV above the valence-band top and 0.49 eV below the conduction-band bottom. That isn't among the levels above, since the state at a charge of 0 misses being stable by 0.16 eV where it comes nearest. In that state, with one unpaired electron and 30% of the atoms' spin on one Te, it has 1 Te at 2.39 Å and 3 Bi at 2.74 Å, and one Te atom has moved 1.4 Å away from it.", "These further numbers aren't settled. A state at a charge of −2 isn't counted, since a carrier is held only weakly or loosely, and a distortion that wasn't calculated might trap it. If it is counted, then by HSE06's own states, at +5, +4, +3, +2, +1, 0, −1, −2 and −3, the uncounted state at a charge of −2 misses being stable by 0.91 eV."], "on DD-RSH-CAM": ["Our DFT code then relaxed the perfect cell and ten of the defect's structures in DD-RSH-CAM, on the same lattice but without dispersion forces. The perfect cell's atoms moved by up to 0.02 Å, which gained 0.01 eV, and the defect's structures were given the same moves beforehand. The valence-band top and the gap of 0.56 eV are DD-RSH-CAM's by our DFT code for the crystal's own cell, whose atoms were relaxed likewise, but on a k-mesh and with its symmetry kept. That hardly changed the gap. DD-RSH-CAM's share of exact exchange falls from 100% at short range to 4% at long range, which is the inverse of the crystal's electronic permittivity, and is half way between at 0.4 Å.", "At each structure's end our DFT code searched for a lower electronic state, with the net spin free. The atoms were held in that search, so it can miss a state that is lower only once they have moved. For the states that count it found none more than 0.03 eV lower.", "With r²SCAN+rVV10, VASP also relaxed the states that are stable or nearly so in a larger supercell, of 120 atoms whose images lie 16.9 Å apart, and corrected them likewise. That changed their energies by −0.02 eV at +3, −0.03 eV at +2, +0.01 eV at +1 and +0.06 eV at −1. In that cell they and the perfect crystal were last relaxed with four k-points in place of one, which by itself changed their energies by up to 0.10 eV. DD-RSH-CAM wasn't run in that cell, and its energies at those charges are given the same changes. Any other charge takes the change of the nearest one that was repeated.", "As the Fermi level rises through the gap, the defect's charge goes from +3 to −1. (+3/−1) lies 0.26 eV above the valence-band top and 0.30 eV below the conduction-band bottom. It takes more than one electron at once (negative U), and there the charge +2 lies 0.20 eV higher, +1 lies 0.06 eV higher and 0 lies 0.10 eV higher.", "Counting from the valence-band top, the study from r²SCAN+rVV10's energies, in HSE06's gap of 0.7 eV, has (+3/+1) at 0.34 eV; (+1/−1) at 0.36 eV. That puts (+3/+1) 0.35 eV and (+1/−1) 0.34 eV below HSE06's conduction-band bottom.", "At a charge of −1, it has 1 Te at 2.43 Å and 2 Bi at 2.68 Å, and one Te atom has moved 1.0 Å away from it. At a charge of +3, it has 3 Te at 2.51 to 2.61 Å.", "At a charge of +1 it can rearrange, but the best such structure that was found misses being stable by 0.06 eV where it comes nearest: it has 1 Te at 2.41 Å and 3 Bi at 2.73 to 2.78 Å, and one Te atom has moved 1.5 Å away from it.", "The defect's own relaxation in DD-RSH-CAM gained 0.04 eV at +5, 0.03 eV at +4, 0.04 eV at +3, 0.02 eV at +2, 0.02 eV at +1, 0.02 eV at 0, 0.01 eV at −1 and 0.01 eV at −3.", "The following capture's numbers are only for information, and aren't settled, since one of its two states isn't counted as stable. At a charge of 0 the defect can capture an electron from the conduction-band bottom, which frees 0.41 eV. The atoms then rearrange, by 32.5 amu^½ Å in mass-weighted distance, and give 0.28 eV to phonons, so the emission peaks at 0.13 eV. Of that relaxation, 0.04 eV is the correction for the cell's size, mostly for the ions' polarisation beyond it. The motion and its forces are only those within the cell. An atom moves by 1.5 Å or more, even to the nearest copy of the final structure. By the forces that set off that motion, the phonons' mean energy is 7 meV, and so the Huang–Rhys factor is 38. That makes the band 0.11 eV wide at half its height in the cold, and 0.28 eV at 300 K. The two states' parabolas cross 0.01 eV up, which is the classical barrier to capture without light. Any error in DD-RSH-CAM's gap passes into these energies. This capture is at the level (0/−1), 0.16 eV above the valence-band top and 0.41 eV below the conduction-band bottom. That isn't among the levels above, since the state at a charge of 0 misses being stable by 0.10 eV where it comes nearest. In that state, with one unpaired electron, it has 1 Te at 2.39 Å and 3 Bi at 2.74 Å, and one Te atom has moved 1.3 Å away from it.", "That near the valence-band top, and at so high a charge, (+3/−1) may not lie in the gap at all, given the error of the correction for the cell's size.", "These further numbers aren't settled. A state at a charge of −2 isn't counted, since a carrier is held only weakly or loosely, and a distortion that wasn't calculated might trap it. If it is counted, then by DD-RSH-CAM's own states, at +5, +4, +3, +2, +1, 0, −1, −2 and −3, the uncounted state at a charge of −2 misses being stable by 0.85 eV."]}, "run_times": ["HSE06 single point, with a search for lower states, in our DFT code (60 atoms): 19 s on one H200.", "HSE06 relaxation, with a search for lower states, in our DFT code (60 atoms): 14 s on one H100.", "HSE06 band edges of the host in our DFT code (20 atoms): 23 s on 16 vCPUs (AMD EPYC).", "HSE06 relaxation of the host's own cell in our DFT code (20 atoms): 63 s on 8 vCPUs (AMD EPYC).", "HSE06 band edges of the host in our DFT code (20 atoms): 155 s on 8 vCPUs (Intel Xeon).", "HSE06 relaxation, with a search for lower states, in our DFT code, 11 runs (61 atoms): 333 to 1,246 s each on 8 vCPUs (AMD EPYC, Intel Xeon).", "DD-RSH-CAM single point, with a search for lower states, in our DFT code, 2 runs (60 to 61 atoms): 281 to 322 s each on 8 vCPUs (AMD EPYC, Intel Xeon).", "DD-RSH-CAM relaxation, with a search for lower states, in our DFT code, 12 runs (60 to 61 atoms): 309 to 1,911 s each on 8 vCPUs (AMD EPYC, Intel Xeon).", "DD-RSH-CAM band edges of the host in our DFT code (20 atoms): 44 s on 16 vCPUs (AMD EPYC).", "DD-RSH-CAM relaxation of the host's own cell in our DFT code (20 atoms): 223 s on 8 vCPUs (Intel Xeon).", "DD-RSH-CAM band edges of the host in our DFT code (20 atoms): 134 s on 8 vCPUs (Intel Xeon).", "HSE06 single point, with a search for lower states, in our DFT code (61 atoms): 204 s on 8 vCPUs (Intel Xeon).", "HSE06 single point of a reference in our DFT code (4 atoms): 9 s on 8 vCPUs (AMD EPYC).", "r²SCAN+rVV10 single point, with a search for lower states, in our DFT code, 4 runs (60 to 61 atoms): 50 to 155 s each on 8 vCPUs (AMD EPYC, Intel Xeon).", "r²SCAN+rVV10 single point of a reference in our DFT code (4 atoms): 6 s on 8 vCPUs (Intel Xeon).", "G₀W₀ of the host in our DFT code (20 atoms): 35 s on 16 vCPUs (AMD EPYC).", "G₀W₀ of a doped supercell in our DFT code, 2 runs (61 atoms): 226 to 238 s each on 16 vCPUs (AMD EPYC)."]}